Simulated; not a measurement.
{"formula": "CsTmMgS3", "space_group": "Cmcm", "property": "electric field gradients and quadrupole couplings", "method": {"name": "r²SCAN+rVV10", "program": "our DFT code", "known_error": "In our tests on 74 crystals, 83 quadrupole couplings of various elements lay typically 10% from the measured ones, and within 25% four times in five, though small ones can be far off."}, "notes": ["The gradients are for atoms at rest. Vzz is the tensor's principal value of largest size. A coupling is the size of eQVzz/h, for the isotope's tabulated quadrupole moment Q (Stone, IAEA, INDC(NDS)-0833, 2021). A site's number counts its element's sites in the structure's order.", "Any hyperfine field from the 4f moments of Tm is left out.", "The remaining notes are on the crystal's structure and ground state.", "Tm is calculated as trivalent, with its 4f electrons held in the core, so their moment and levels are left out. Its PAW file is pslibrary's, regenerated with an added f projector that was set by agreement with VASP.", "Tm's empty 4f level may really lie below the conduction band, and narrow the gap.", "The gap in r²SCAN+rVV10 is usually too narrow, unless a real 4f level lies inside it."], "values": {"sites": {"Cs": {"Vzz_1e21_V_per_m2": 7.55, "asymmetry": 0.09, "isotope": "133Cs", "quadrupole_coupling_size_MHz": 0.626, "highest_NQR_line_MHz": 0.134}, "Tm": {"Vzz_1e21_V_per_m2": null}, "Mg": {"Vzz_1e21_V_per_m2": -1.54, "asymmetry": 0.37, "Vzz_axis": "along c", "isotope": "25Mg", "quadrupole_coupling_size_MHz": 7.4, "highest_NQR_line_MHz": 2.16}, "S1": {"Vzz_1e21_V_per_m2": -0.99, "asymmetry": 0.58, "isotope": "33S", "quadrupole_coupling_size_MHz": 1.66, "highest_NQR_line_MHz": 0.878}, "S2": {"Vzz_1e21_V_per_m2": 1.87, "asymmetry": 0.51, "isotope": "33S", "quadrupole_coupling_size_MHz": 3.15, "highest_NQR_line_MHz": 1.64}}}, "structure": {"cell": {"a": 4.036, "b": 15.29, "c": 10.596}, "sites": [["Cs", "4c", 0, 0.2637, 0.25], ["Tm", "4a", 0, 0, 0], ["Mg", "4c", 0, 0.5424, 0.25], ["S", "4c", 0, 0.9522, 0.25], ["S", "8f", 0, 0.3856, 0.5502]], "relaxed_in": "r²SCAN+rVV10", "starting_structure": "a calculated one from the Open Quantum Materials Database"}, "ground_state": {"method": "r²SCAN+rVV10", "program": "our DFT code", "energy_above_hull_meV_per_atom": 37, "magnetic_order_without_4f_moments": "none"}, "notes_on_the_results": {"notes": ["In 10²¹ V/m², Vzz comes out as +9.83 (asymmetry 0.64) at Tm. That isn't given as a value, since the 4f electrons are frozen as a round shell, which leaves out their own gradient."]}, "run_times": {"this_property": ["Our DFT code, r²SCAN+rVV10 single point with electric field gradients (12 atoms, 120 k-points): 11 s on 4 vCPUs (AMD EPYC)."]}}